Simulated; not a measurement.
{"formula": "ScMnP", "space_group": "P-62m", "property": "plasma frequency and Fermi velocity", "method": {"name": "r²SCAN", "program": "The DFT code and BoltzTraP2 26.3.1", "known_error": "In our tests on 28 metals, its plasma frequencies missed the measured ones by 13% in the median and were mostly too high, most of all in the magnets Fe and FeSn, at 1.7 and 2.6 times the measured."}, "notes": ["BoltzTraP2 interpolated the bands from 312 irreducible k-points. The sums over the Fermi surface are at 300 K, without spin–orbit coupling. The plasma frequency is Drude's, unscreened. All electrons are taken to have one mean free path λ, which isn't calculated. Correlations that make electrons heavier are left out.", "These are the figures of the magnetic order that is given, and can change much with that order.", "The remaining notes are on the crystal's structure and ground state.", "r²SCAN can give a metal moments that are too large, or that the real one lacks, and can choose the wrong order.", "r²SCAN's large moments on Mn made several metals' volumes over 5% too large in our tests."], "values": {"plasma_frequency_eV": 1.96, "rms_fermi_velocity_1e5_m_per_s": 2.65, "resistivity_times_mean_free_path_1e-16_ohm_m2": 39.3, "lowest_plasma_frequency_eV": 1.41, "highest_plasma_frequency_eV": 2.75, "resistivity_times_mean_free_path_along_best_axis_1e-16_ohm_m2": 21.0, "resistivity_times_mean_free_path_along_worst_axis_1e-16_ohm_m2": 69.6, "spin_polarisation_of_current_percent": -3}, "structure": {"cell": {"a": 6.574, "c": 3.694}, "sites": [["Sc", "3f", 0.4067, 0, 0], ["Mn", "3g", 0.7558, 0, 0.5], ["P", "1a", 0, 0, 0], ["P", "2d", "1/3", "2/3", 0.5]], "relaxed_in": "r²SCAN", "starting_structure": "a calculated one from the Alexandria database"}, "ground_state": {"method": "r²SCAN", "program": "dft", "energy_above_hull_meV_per_atom": 24, "magnetic_order": "ferromagnetic"}, "notes_on_the_results": {"notes": ["The plasma frequency is 1.41 eV in the ab plane and 2.75 along c, with a root mean square of 1.96.", "The resistivity times λ is 69.6 × 10⁻¹⁶ Ω m² in the ab plane and 21.0 along c, with a harmonic mean of 39.3.", "The mean plasma frequency is 1.36 eV for the majority spin and 1.41 eV for the minority spin, which add in squares. In these sums the two spins have 0.05 and 0.27 states per eV and atom, with root-mean-square velocities of 4.61 and 2.08 × 10⁵ m/s. With one relaxation time, the current's spin polarisation is 3%, in favour of the minority spin."]}, "run_times": {"this_property": ["r²SCAN single point with band energies, 5 runs (9 atoms, 832 k-points, spin-polarised): from 14 s (bands at 56 k-points) to 38 s (bands at 320 k-points) on 16 vCPUs (AMD EPYC), summing to 2.0 min.", "BoltzTraP2, band interpolation and Boltzmann transport, 3 runs (9 atoms): from 5 s (11 bands, 56 irreducible k-points) to 8 s (13 bands, 312 irreducible k-points) on 4 vCPUs (AMD EPYC), summing to 18 s.", "Together these used 33 vCPU-minutes."]}}